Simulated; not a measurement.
{"material": "amorphous Hf₈₇Y₁₃ oxide", "family": "amorphous high-κ oxides", "design": {"base": "Hf", "second": "Y", "second_percent": 13, "third": null, "third_percent": 0, "fourth": null, "fourth_percent": 0, "nitrogen": 0}, "nominal_atomic_percent": {"Hf": 29.64, "O": 65.93, "Y": 4.43}, "method": "One cell of this glass, which learned potentials quenched from the melt and DFT then relaxed. One cell's values scatter about the glass's. Springs kept the hot anions from pairing. So fast a quench leaves more disorder than a real glass has, and the composition may really crystallise or unmix. VASP then calculated the cells in r²SCAN+rVV10 at one k-point, without spin. A cell counts as relaxed if no force is over 0.15 eV/Å. A learned potential proposes how the ions follow a strain or a field, and directions in which it slides are pinned. That can leave one cell's modulus a fifth too high. The moduli are Voigt's averages, an upper bound. Neighbours are counted within 1.32 times the cation's usual distance to its three nearest anions, and their means are over the cations. The mean bond length averages each kind of bond's median. The formation energy is from the elements' crystals and molecules, whose runs had their own cutoff and k-meshes, with no correction. The electrons' responses are plain r²SCAN's. The spectrum is of independent electrons on a finer mesh, with the empty bands raised by HSE06's shift. Tauc's line is fitted where α is 30,000 to 200,000 per cm, and no gap is given where it ends well below the cells' lowest transitions. The index is at 633 nm, from ε∞ in a finite field, with that spectrum's dispersion.", "check_against_measurements": {"summary": "Against measurements on dense films and bulk glasses of oxides and oxynitrides, this method's mean error, and its root-mean-square error in a change, were: density 1% low and 5% (45 cases); Young's modulus 18% low and 21% (29 cases); index 1% high and 3% (34 cases); dielectric constant κ 3% low and 37% (76 cases); Tauc gap 13% low and 23% (31 cases, and 1 with no value). Over amorphous materials of all sorts, they were 1% high and 2% for 50 bond lengths, and 1% high and 13% for 53 coordination numbers. No formation energy or thermal conductivity was compared.", "properties": {"density": {"bar": "met", "least_change_taken_as_resolved": "12%"}, "Young's modulus": {"bar": "missed, with an error in a change of 21% (23% among films), against a bar of 11% and 64% for predicting no change", "least_change_taken_as_resolved": "26%"}, "refractive index": {"bar": "missed, with an error in a change of 4.1% among films, against a bar of 3.5% and 19% for predicting no change", "least_change_taken_as_resolved": "7%"}, "dielectric constant κ": {"bar": "missed, with an error in a change of 37% (45% among films), against a bar of 15% and 90% for predicting no change", "least_change_taken_as_resolved": "57%"}, "Tauc gap": {"bar": "missed, with an error in a change of 23%, against a bar of 9% and 39% for predicting no change", "least_change_taken_as_resolved": "26%"}, "mean bond length": {"bar": "missed, with an error in a change of 2.7% among films, against a bar of 2% and 22% for predicting no change", "least_change_taken_as_resolved": "4%"}, "mean coordination number": {"bar": "missed, with an error in a change of 13% (15% among films), against a bar of 10% and 69% for predicting no change", "least_change_taken_as_resolved": "17%"}}}, "atoms_in_the_cell": {"Hf": 29, "O": 67, "Y": 6}, "density_g_per_cm3": 8.872, "youngs_modulus_gpa": 154.929, "mean_coordination": 6.486, "mean_bond_length_angstrom": 2.142, "formation_energy_ev_per_atom": -3.748, "static_dielectric_constant": 20.189, "refractive_index": 2.089, "tauc_gap_ev": 5.501, "bulk_modulus_gpa": 126.287, "shear_modulus_gpa": 59.794, "electronic_dielectric_constant": 4.238, "hse06_gap_between_levels_at_gamma_ev": 5.331, "failures": [], "structure_from_the_learned_potential": {"cubic_cell_side_angstrom": 10.855, "positions_angstrom": {"Hf": [[1.176, 9.952, 1.977], [8.219, 8.577, 7.93], [1.98, 6.883, 7.075], [4.441, 5.516, 4.537], [9.413, 5.756, 6.55], [5.916, 10.321, 10.42], [7.792, 2.075, 9.281], [4.478, 10.361, 4.051], [2.926, 9.715, 7.48], [2.873, 0.595, 9.956], [9.615, 3.971, 2.771], [1.256, 6.475, 3.795], [6.196, 4.134, 7.147], [7.639, 8.246, 4.372], [5.277, 7.763, 6.495], [7.799, 0.138, 2.905], [0.498, 2.696, 10.781], [1.653, 2.276, 3.53], [10.679, 0.699, 8.249], [10.832, 8.823, 9.839], [3.746, 4.144, 9.43], [8.879, 5.421, 10.115], [3.382, 4.757, 1.731], [8.663, 8.354, 1.114], [4.913, 2.147, 1.112], [3.879, 2.012, 6.077], [6.579, 2.902, 4.015], [7.036, 0.503, 6.666], [3.553, 7.91, 1.312]], "O": [[5.248, 4.147, 3.0], [3.19, 2.671, 2.111], [10.821, 3.209, 4.268], [1.884, 8.682, 0.369], [8.488, 2.021, 3.238], [10.002, 9.644, 7.991], [5.215, 8.53, 0.35], [4.538, 6.456, 2.441], [9.004, 9.365, 3.168], [7.406, 2.605, 5.813], [5.958, 1.347, 2.751], [7.801, 7.24, 2.618], [7.911, 4.005, 9.0], [4.317, 0.254, 0.642], [8.489, 0.095, 5.14], [10.153, 7.026, 0.139], [0.691, 0.424, 3.457], [3.697, 7.808, 7.845], [10.391, 5.713, 3.251], [1.44, 8.821, 6.456], [8.783, 1.272, 7.627], [8.588, 4.401, 1.014], [7.447, 10.047, 1.081], [4.908, 5.754, 6.515], [5.923, 7.135, 4.649], [1.989, 6.418, 1.836], [7.778, 4.454, 3.595], [6.898, 9.201, 6.281], [1.37, 10.257, 8.983], [1.323, 2.077, 8.957], [7.018, 10.396, 8.615], [2.198, 4.074, 0.093], [6.382, 9.735, 3.651], [6.569, 1.465, 10.771], [10.052, 3.892, 6.922], [4.202, 10.088, 9.167], [0.274, 0.879, 6.358], [0.341, 2.977, 1.863], [0.589, 5.994, 5.895], [2.199, 5.255, 8.372], [9.102, 6.625, 8.302], [3.227, 1.004, 4.262], [3.743, 3.365, 7.584], [3.579, 6.26, 10.69], [5.501, 0.857, 5.405], [10.361, 9.579, 0.913], [2.641, 4.788, 3.663], [8.701, 8.772, 9.908], [3.266, 9.424, 2.658], [2.972, 6.83, 5.169], [6.482, 7.561, 8.091], [6.245, 2.075, 7.916], [1.51, 0.763, 0.612], [10.657, 4.442, 10.008], [5.487, 4.907, 8.892], [0.948, 7.469, 8.775], [9.097, 7.842, 5.814], [4.147, 9.411, 5.789], [0.817, 8.467, 3.488], [9.75, 1.622, 9.99], [5.115, 3.601, 5.371], [3.937, 2.247, 10.049], [3.12, 0.797, 7.435], [7.379, 6.624, 0.059], [2.213, 2.896, 5.424], [5.007, 4.143, 0.518], [7.557, 5.285, 6.3]], "Y": [[6.724, 5.486, 1.919], [1.293, 6.079, 10.481], [9.491, 2.142, 5.519], [10.692, 9.732, 5.113], [1.314, 3.599, 7.211], [5.49, 6.861, 9.789]]}}, "structure_relaxed_by_dft": {"cubic_cell_side_angstrom": 10.827, "positions_angstrom": {"Hf": [[1.178, 9.94, 1.979], [8.222, 8.532, 7.894], [1.999, 6.864, 7.073], [4.429, 5.484, 4.529], [9.389, 5.733, 6.49], [5.903, 10.303, 10.41], [7.772, 2.045, 9.255], [4.487, 10.38, 4.008], [2.939, 9.7, 7.453], [2.873, 0.603, 9.918], [9.566, 3.976, 2.774], [1.249, 6.459, 3.8], [6.181, 4.125, 7.164], [7.628, 8.207, 4.331], [5.275, 7.752, 6.445], [7.79, 0.124, 2.874], [0.494, 2.69, 10.763], [1.652, 2.307, 3.538], [10.657, 0.705, 8.228], [10.819, 8.817, 9.807], [3.746, 4.148, 9.427], [8.838, 5.409, 10.065], [3.352, 4.733, 1.731], [8.656, 8.306, 1.1], [4.894, 2.141, 1.12], [3.876, 2.025, 6.081], [6.551, 2.873, 4.018], [7.026, 0.497, 6.643], [3.54, 7.883, 1.325]], "O": [[5.214, 4.086, 2.987], [3.166, 2.649, 2.099], [10.782, 3.227, 4.269], [1.88, 8.652, 0.372], [8.455, 2.028, 3.206], [9.988, 9.626, 7.949], [5.196, 8.511, 0.372], [4.512, 6.419, 2.454], [8.982, 9.318, 3.147], [7.392, 2.598, 5.814], [5.918, 1.293, 2.765], [7.766, 7.202, 2.584], [7.877, 3.974, 8.948], [4.3, 0.252, 0.645], [8.471, 0.093, 5.1], [10.104, 6.987, 0.145], [0.679, 0.443, 3.443], [3.719, 7.795, 7.835], [10.318, 5.726, 3.324], [1.451, 8.791, 6.446], [8.763, 1.257, 7.599], [8.564, 4.394, 1.002], [7.429, 10.001, 1.065], [4.876, 5.742, 6.511], [5.917, 7.087, 4.624], [1.965, 6.398, 1.845], [7.73, 4.444, 3.585], [6.896, 9.183, 6.25], [1.371, 10.237, 8.957], [1.327, 2.077, 8.943], [7.006, 10.38, 8.606], [2.185, 4.056, 0.094], [6.375, 9.687, 3.633], [6.561, 1.468, 10.771], [10.0, 3.871, 6.911], [4.203, 10.051, 9.143], [0.294, 0.886, 6.34], [0.348, 3.019, 1.869], [0.626, 5.93, 5.912], [2.209, 5.25, 8.377], [9.098, 6.585, 8.257], [3.214, 1.029, 4.258], [3.765, 3.379, 7.578], [3.561, 6.244, 10.682], [5.496, 0.879, 5.379], [10.34, 9.545, 0.909], [2.602, 4.749, 3.66], [8.695, 8.735, 9.864], [3.252, 9.416, 2.653], [2.977, 6.816, 5.147], [6.496, 7.512, 8.024], [6.212, 2.056, 7.896], [1.501, 0.771, 0.61], [10.621, 4.429, 9.958], [5.489, 4.921, 8.901], [0.955, 7.455, 8.752], [9.091, 7.818, 5.786], [4.156, 9.419, 5.76], [0.819, 8.45, 3.49], [9.722, 1.617, 9.969], [5.11, 3.596, 5.367], [3.952, 2.246, 10.03], [3.123, 0.813, 7.453], [7.326, 6.601, 0.018], [2.21, 2.91, 5.438], [4.98, 4.137, 0.526], [7.526, 5.275, 6.269]], "Y": [[6.68, 5.457, 1.884], [1.274, 6.067, 10.46], [9.471, 2.127, 5.501], [10.67, 9.706, 5.115], [1.288, 3.622, 7.204], [5.422, 6.909, 9.706]]}}, "run_times": ["melt and quench on the learned potential PET-MAD-S 1.6, 4 runs (97 to 100 atoms): 3,780 to 7,882 s each on 4 vCPUs (AMD EPYC, Intel Xeon).", "r²SCAN+rVV10 relaxation in VASP, 6 runs (97 to 102 atoms): 290 to 1,684 s each on 16 vCPUs (AMD EPYC, Intel Xeon).", "r²SCAN response to a field in VASP, 4 runs (97 to 102 atoms): 911 to 2,289 s each on 16 vCPUs (AMD EPYC).", "r²SCAN+rVV10 force constants in VASP, 4 runs (97 to 102 atoms): 528 to 783 s each on 16 vCPUs (AMD EPYC, Intel Xeon).", "r²SCAN+rVV10 elastic constants in VASP, 5 runs (97 to 102 atoms): 756 to 1,133 s each on 16 vCPUs (AMD EPYC).", "HSE06 levels in VASP, 4 runs (97 to 102 atoms): 254 to 394 s each on 16 vCPUs (AMD EPYC, Intel Xeon).", "r²SCAN optical spectrum in VASP, 4 runs (97 to 102 atoms): 662 to 946 s each on 16 vCPUs (AMD EPYC, Intel Xeon).", "melt and quench on the learned potential PET-MAD-S 1.6 (with VASP's single points, to correct its pressure), 2 runs (97 to 102 atoms): 3,933 to 6,310 s each on 4 vCPUs (Intel Xeon).", "r²SCAN+rVV10 elastic constants in VASP, with no result: 976 s on 16 vCPUs (AMD EPYC)."]}